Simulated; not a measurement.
{"formula": "Zr6NiGa2", "space_group": "P-62m", "property": "phonon-limited electrical resistivity", "method": {"name": "An attempt at harmonic phonons and their coupling to the electrons by linear response in r²SCAN, without spin–orbit coupling, and then at the Boltzmann equation, whose result our own script scales to the converged plasma energy", "program": "dft", "known_error": "In our tests, several metals that have been made had an imaginary phonon in PBEsol, and of the 48 that didn't, three had one in r²SCAN."}, "notes": ["The DFT code relaxed the crystal again in r²SCAN, where its volume is the same. Linear response gave its harmonic phonons and their coupling to the electrons, on a mesh that stands for a supercell 14 Å wide. The electrons' smearing of 0.4 eV, with which the phonons were calculated, can hide a weak charge-density wave. For the sums over the Fermi surface, the phonons and their coupling were interpolated onto a much denser mesh.", "Spin fluctuations are left out, and if they are strong here they would add to the resistivity."], "caution": "The crystal's structure or ground state is in some doubt; see the notes after the results.", "values": {"resistivity_300K_microohm_cm": null}, "structure": {"cell": {"a": 7.816, "c": 3.393}, "sites": [["Zr", "3f", 0.4053, 0, 0], ["Zr", "3g", 0.7477, 0, 0.5], ["Ni", "1a", 0, 0, 0], ["Ga", "2d", "1/3", "2/3", 0.5]], "relaxed_in": "r²SCAN", "starting_structure": "a calculated one from the Materials Project"}, "ground_state": {"method": "r²SCAN", "program": "dft", "energy_above_hull_meV_per_atom": 10, "magnetic_order": "ferromagnetic", "kind_of_order_is_decided_in_this_method": false}, "notes_on_the_results": {"notes": ["No value is given. The ground state has moments, which a run in PBEsol didn't keep, and this calculation is of the crystal without them.", "Its phonons are real at the calculated wavevectors but come out imaginary between them, as they do in a crystal that is nearly unstable, or on a mesh that is too coarse. One such is 1.0i meV, which may be a real instability or the interpolation's fault. There were 2 runs, in which the phonons' mesh, the k-points and the Fermi surface's mesh stood for supercells of the following widths. At 14, 27 and 82 Å, some phonons came out imaginary between the calculated wavevectors, and λ was 1.14. At 16, 31 and 94 Å, some phonons came out imaginary between the calculated wavevectors. No larger mesh was tried, by our limits on a calculation's memory and time. The last run that gave numbers is the one at 14, 27 and 82 Å. The run's numbers follow all the same. They may be far off.", "By the Boltzmann equation, phonons give a perfect crystal 94.4 μΩ cm at 300 K, as the inverse of its mean conductivity. It is 179 in the plane of a and b, and 48.5 along c.", "Carriers, in r²SCAN: a plasma energy of 4.04 eV, 1.11 states per eV per atom at the Fermi level, and a root mean square speed of 0.33 × 10⁶ m/s. The plasma energy is a root mean square over directions. It is 2.49 in the plane of a and b, and 6.04 along c.", "Scattering: λ = 1.14, and λ_tr = 1.49 with each collision counted by how much it turns the current. Half of λ_tr comes from phonons under 9.6 meV. The lifetime, by Drude's formula, is 3.18 fs.", "In μΩ cm, the resistivity is 1207 λ_tr over the square of the plasma energy in eV, times 0.98 for how fully 300 K excites the phonons, and times 0.87 for the rest: the current favours the states that scatter least, and the bands change within kT of the Fermi level. With only the temperature and the phonons' excitation changed, as in Ziman's formula, it rises by 0.347% per K at 300 K, and falls to 19.1 μΩ cm at 77 K, where that formula errs high. Half of the resistivity at 77 K comes from phonons under 8.2 meV.", "The mean free path, weighted by the current, is 1.41 nm. That is so short that a real crystal's resistivity would begin to saturate, below this value. A square wire 8 nm wide along c, the best of three directions at right angles, would have 51.6 μΩ cm, if its walls scatter every electron diffusely. Wires in other directions may differ: in our two tests on cubic metals, they gave up to 7% more in NiAl, and about twice as much in ReO₃.", "By Drude's formula, the resistivity is scaled from the plasma energy on the Fermi surface's mesh to the converged one. The mean free path isn't scaled, and its change with the mesh isn't given. With an eighth of the points on the mesh for the Fermi surface, the resistivity comes out within 1%, and the wire's differs by under 1%. The full mesh's density of states is within 3% of the converged one. These numbers are from the run at 14, 27 and 82 Å. The usual correction of the interpolated phonons, from a finer mesh of k-points, couldn't be had, so they are interpolated plainly, which can put λ a fifth or more off.", "The remaining notes are on the crystal's structure and ground state.", "The magnetic order is undecided, since the lowest states are too close to rank with confidence. DFT often gives a metal weak moments that the real one lacks, so this one's may not be real."]}, "run_times": {"this_property": ["r²SCAN single point, 2 runs (9 atoms): 7 s (63 k-points) and 20 s (735 k-points) on 4 vCPUs (AMD EPYC).", "r²SCAN relaxation (9 atoms, 275 k-points, 4 steps): 21 s on 4 vCPUs (AMD EPYC).", "r²SCAN DFPT electron–phonon coupling with its ground state, Boltzmann resistivity and Eliashberg equations (9 atoms, 128 k-points, 16-point q-mesh, 3,456-point fine k- and q-mesh): 7.6 min on 60 vCPUs (Intel Xeon).", "r²SCAN DFPT electron–phonon coupling with its ground state, Boltzmann resistivity and Eliashberg equations, completed despite an imaginary phonon (9 atoms, 160 k-points, 20-point q-mesh, 4,320-point fine k- and q-mesh): 10 min on 60 vCPUs (Intel Xeon).", "Together these used 18 vCPU-hours."]}}